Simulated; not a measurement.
{"formula": "CsCoCl3", "space_group": "P6_3/mmc", "property": "phonon spectrum", "method": {"name": "harmonic phonons by finite displacements in r²SCAN+U+rVV10", "program": "The DFT code for the forces and phonopy 4.13 for the interpolation, with our own scripts for the force constants and sums", "known_error": "In our tests of r²SCAN on magnetic insulators, mostly with a U, the highest optical frequency at Γ, without any longitudinal shift, was typically 1% from the measured one and at worst 35% (17 crystals), and the entropy, which lacks the spins' part, up to 22% too low (4)."}, "notes": ["The force constants are from frozen waves at 6 distinct wavevectors, on a superlattice that is at least 11 Å across.", "Its magnetic state has less symmetry than its space group, as has any distortion that comes with it, which can split modes, and where it makes two kinds of one named point, the softer is listed.", "The LO–TO splitting is from Born charges and ε∞ found by perturbation theory with PBEsol+U, on the crystal as relaxed in PBEsol+U, with a U of 3.32 eV on Co, so the longitudinal modes and the highest frequency are less sure than the rest.", "The sums over the modes are given whether or not the crystal survives to each temperature, and leave out anharmonicity, thermal expansion and the spins' part.", "An instability between the calculated wavevectors could be missed, as could a weak one to a uniform strain.", "The Debye temperature is that of a Debye spectrum with the same mean frequency, and can lie far from the usual one, which rests on the sound waves.", "The dispersion's lines are in the reciprocal axes of the conventional cell, and run from Γ up to the wave that doubles the primitive cell. A point with * is interpolated, which is least sure for the lowest branches, and can make a real mode imaginary. At ζ = 0 the longitudinal modes have their shift for that direction. The moments make some equivalent directions unlike. Each line is only one of those, and its indices don't say which.", "The remaining notes are on the crystal's structure and ground state.", "In our tests on five chlorides and bromides, the gap in r²SCAN with a U was up to 1.5 eV too narrow.", "r²SCAN+U+rVV10 can choose the wrong magnetic order, or give one to a crystal that really has none."], "values": {"has_imaginary_modes": false, "highest_frequency_cm-1": 279, "optical_frequencies_at_gamma_cm-1": [47, 56, 56, 56, 76, 76, 80, 116, 116, 126, 126, 136, 136, 137, 159, 168, 168, 183, 186, 186, 197, 198, 225, 248, 248, 268, 276], "frequencies_at_zone_boundary_cm-1": {"M": [32, 38, 42, 48, 49, 60, 72, 73, 76, 91, 116, 117, 126, 128, 138, 142, 146, 158, 165, 171, 181, 183, 198, 198, 203, 225, 248, 263, 264, 279], "A": [44, 44, 44, 44, 50, 50, 78, 78, 78, 78, 114, 114, 128, 128, 142, 142, 143, 143, 172, 172, 172, 172, 225, 225, 225, 225, 238, 238, 266, 266], "L": [46, 46, 51, 51, 63, 63, 77, 77, 82, 82, 121, 121, 127, 127, 140, 140, 144, 144, 172, 172, 179, 179, 224, 224, 224, 224, 237, 237, 257, 257]}, "dispersion_cm-1": {"(ζ, 0, 0)": {"ζ = 0": [0, 0, 0, 47, 56, 56, 56, 76, 80, 91, 116, 116, 126, 126, 136, 137, 137, 159, 168, 172, 183, 186, 186, 197, 198, 225, 248, 268, 275, 276], "ζ = 1/4*": [19, 23, 42, 46, 52, 55, 58, 74, 87, 87, 116, 116, 126, 127, 137, 140, 142, 159, 167, 172, 182, 185, 194, 197, 198, 225, 248, 266, 271, 278], "ζ = 1/2": [32, 38, 42, 48, 49, 60, 72, 73, 76, 91, 116, 117, 126, 128, 138, 142, 146, 158, 165, 171, 181, 183, 198, 198, 203, 225, 248, 263, 264, 279]}, "(ζ, ζ, 0)": {"ζ = 0": [0, 0, 0, 47, 56, 56, 56, 76, 80, 91, 116, 116, 126, 126, 136, 137, 137, 159, 168, 172, 183, 186, 186, 197, 198, 225, 248, 268, 275, 276], "ζ = 1/3*": [35, 43, 43, 50, 53, 53, 72, 74, 74, 93, 117, 117, 127, 127, 143, 143, 143, 158, 168, 168, 180, 191, 192, 198, 198, 225, 264, 264, 265, 265], "ζ = 1/2": [32, 38, 42, 48, 49, 60, 72, 73, 76, 91, 116, 117, 126, 128, 138, 142, 146, 158, 165, 171, 181, 183, 198, 198, 203, 225, 248, 263, 264, 279]}, "(0, 0, ζ)": {"ζ = 0": [0, 0, 0, 47, 56, 56, 62, 76, 76, 80, 116, 116, 126, 126, 136, 137, 137, 168, 168, 183, 186, 186, 197, 198, 225, 229, 248, 248, 268, 276], "ζ = 1/4*": [22, 22, 44, 48, 54, 54, 75, 75, 80, 92, 96, 96, 130, 130, 131, 152, 152, 167, 170, 171, 171, 171, 210, 210, 232, 234, 241, 241, 266, 273], "ζ = 1/2": [44, 44, 44, 44, 50, 50, 78, 78, 78, 78, 114, 114, 128, 128, 142, 142, 143, 143, 172, 172, 172, 172, 225, 225, 225, 225, 238, 238, 266, 266]}}, "density_of_states": {"bin_width_cm-1": 20, "percent_of_modes": [0, 3, 16, 9, 6, 5, 10, 9, 14, 4, 5, 8, 5, 7]}, "mean_frequency_cm-1": 142, "mean_frequency_by_element_cm-1": {"Cs": 56, "Co": 157, "Cl": 165}, "debye_temperature_of_the_mean_frequency_K": 272, "widest_gap_cm-1": 0, "zero_point_energy_meV_per_atom": 26.3, "vibrational_free_energy_meV_per_atom": {"50 K": 25, "100 K": 20, "200 K": -4, "298 K": -40, "600 K": -191, "1000 K": -452}, "vibrational_entropy_J_per_K_mol_atoms": {"50 K": 6.1, "100 K": 15.6, "200 K": 29.7, "298 K": 39.0, "600 K": 56.0, "1000 K": 68.6}, "isochoric_heat_capacity_J_per_K_mol_atoms": {"50 K": 9.7, "100 K": 17.5, "200 K": 22.5, "298 K": 23.8, "600 K": 24.6, "1000 K": 24.8}, "isochoric_specific_heat_at_298_K_J_per_g_K": 0.399, "mean_on_site_force_constant_N_per_m": {"Cs": 27, "Co": 103, "Cl": 64}, "rms_displacement_along_one_axis_at_298_K_Å": {"Cs": 0.152, "Co": 0.122, "Cl": 0.132}, "rms_displacement_along_one_axis_at_0_K_Å": {"Cs": 0.05, "Co": 0.05, "Cl": 0.06}, "rms_displacement_by_axis_at_298_K_Å": {"Cs": {"c": 0.17, "perpendicular to c": 0.143}, "Co": {"c": 0.111, "perpendicular to c": 0.127}, "Cl": {"c": 0.13, "perpendicular to c": 0.133}}}, "structure": {"cell": {"a": 7.157, "c": 5.947}, "sites": [["Cs", "2c", "1/3", "2/3", 0.25], ["Co", "2a", 0, 0, 0], ["Cl", "6h", 0.8424, 0.6848, 0.25]], "relaxed_in": "r²SCAN+U+rVV10 (U = 2.3 eV on Co)", "starting_structure": "a measured one from the Crystallography Open Database"}, "ground_state": {"method": "r²SCAN+U+rVV10", "program": "dft", "energy_above_hull_meV_per_atom": 0, "magnetic_order": "antiferromagnetic"}, "notes_on_the_results": {"notes": ["The optical frequencies at Γ are without the shift of the longitudinal modes, which takes none above the highest.", "The zone's boundary is listed only where a wave doubles the cell. The softest mode there has 49% of its kinetic energy on Cl, 30% on Co and 21% on Cs, and moves the atoms mostly along c.", "The spectrum has no gap wider than 6 cm⁻¹.", "The forces are those of its calculated antiferromagnetic order at 0 K."]}, "run_times": {"this_property": ["r²SCAN+U+rVV10 single point, 48 runs (spin-polarised): from 16 s (20 atoms, 32 k-points) to 78 s (40 atoms, 16 k-points) on 16 vCPUs, summing to 43 min.", "PBEsol+U single point, 4 runs (20 atoms, spin-polarised): from 14 s (12 k-points, light settings) to 27 s (16 k-points) on 4 vCPUs (AMD EPYC), summing to 73 s.", "PBEsol+U single point (20 atoms, 80 k-points, spin-polarised): 18 s on 16 vCPUs (AMD EPYC).", "PBEsol+U search for the lowest filling of the orbitals, 2 runs (20 atoms, 6 k-points, spin-polarised, light settings): 12 s to 1.9 min each on 4 vCPUs (AMD EPYC).", "PBEsol+U relaxation (20 atoms, 16 k-points, spin-polarised, 5 steps): 15 s on 16 vCPUs (AMD EPYC).", "PBEsol+U single point with band energies, 2 runs (20 atoms, 80 k-points, spin-polarised): 21 s (bands at 22 k-points) and 33 s (bands at 59 k-points) on 16 vCPUs (AMD EPYC).", "PBEsol+U DFPT permittivity and Born charges with their ground state (20 atoms, 36 k-points, 144-point k-mesh for the field's response in a reduced basis, spin-polarised): 4.7 min on 16 vCPUs (AMD EPYC).", "phonopy, phonon spectrum and thermal properties from given force constants (10 atoms): 2 s on 4 vCPUs (AMD EPYC).", "phonopy, phonon density of states from given force constants (10 atoms): 2 s on 4 vCPUs (AMD EPYC).", "phonopy, phonon dispersion from given force constants (10 atoms): 2 s on 4 vCPUs (AMD EPYC).", "Together these used 13 vCPU-hours."]}}